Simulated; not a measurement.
{"formula": "La6CTe5", "space_group": "C2/m", "property": "band gap", "method": {"name": "HSE06, without phonons or spin–orbit coupling", "program": "dft", "known_error": "In our tests HSE06 closed several narrow gaps, of up to 0.3 eV, and an optical one of 0.75 eV. A zero can also be false where the real crystal has a lower symmetry."}, "notes": ["The calculation keeps the crystal's symmetry, so it could miss a gap that needs orbitals or charges to order, or atoms to pair."], "structure": {"cell": {"a": 7.79, "b": 13.398, "c": 7.705, "beta": 109.47}, "sites": [["La", "4i", 0.213, 0, 0.7701], ["La", "8j", 0.2163, 0.1452, 0.2173], ["C", "2a", 0, 0, 0], ["Te", "2d", 0, 0.5, 0.5], ["Te", "4g", 0, 0.336, 0], ["Te", "4h", 0, 0.1805, 0.5]], "relaxed_in": "r²SCAN+rVV10", "starting_structure": "a calculated one from the Alexandria database"}, "values": {"band_gap_eV": 0.0, "band_gap_with_spin_orbit_eV": null}, "ground_state": {"method": "r²SCAN+rVV10", "program": "dft", "energy_above_hull_meV_per_atom": 29, "band_gap_eV": 0.0, "band_gap_with_spin_orbit_eV": 0.0, "magnetic_order": "none"}, "notes_on_the_results": {"notes": ["HSE06 with spin–orbit coupling wasn't run, since so plain a metal would have no gap with it either."]}, "run_times": {"this_property": ["HSE06 single point with band energies (12 atoms, 36 k-points, bands at 6 k-points): 58 s on 16 vCPUs (AMD EPYC)."]}}